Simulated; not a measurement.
{"formula": "PrRhO3", "space_group": "Pnma", "property": "lattice thermal conductivity", "of": {"temperature_K": 600}, "method": {"name": "the phonons' Boltzmann equation with three-phonon, four-phonon and isotope scattering, and wave-like tunnelling between branches, on forces from r²SCAN", "program": "Our DFT code, phono3py 4.13 and FourPhonon 1.3, with our own scripts for the force constants", "known_error": "In our test of r²SCAN near 300 K on 7 crystals with such strongly damped phonons, it was typically a factor of 1.4 from the measured value, and mostly too low."}, "notes": ["The conductivity is a mean over directions, for the perfect lattice as it is at 0 K, whether or not that survives to this temperature.", "The force constants were fitted to the forces in 70 randomly displaced supercells, with Born charges found by perturbation theory in our DFT code with r²SCAN.", "The strongest bonds set the cubic forces' share, which says little of a loosely held atom.", "The carriers' medians are weighted by the heat that each mode carries, and that of the free path needn't be the product of the other two. These medians follow whichever modes still carry the heat, so more scattering can raise them.", "Branches are counted from the lowest at each wavevector.", "The phonons' mesh has 315 wavevectors, and a listed mode's share of the heat is that of all its equivalent wavevectors together. The modes nearest Γ also stand for the longer waves that the mesh misses, so their shares, and those of the lowest frequencies, depend on the mesh.", "Tunnelling between branches is in the conductivity, and is left out of the shares of the heat and of the medians.", "The 4f levels of Pr, which scatter phonons and hold heat in a real crystal, are left out.", "An element's sites are numbered in the order in which the structure lists them.", "Wavevectors q are in the reciprocal axes of the conventional cell.", "Our tests of these vibrations against measurement had no crystal with a partly filled 4f shell in the core.", "The remaining notes are on the crystal's structure and ground state.", "Pr is calculated as trivalent, with its 4f electrons held in the core, so their moment and levels are left out. Its PAW file is pslibrary's, regenerated with an added f projector that was set by agreement with VASP.", "Pr's filled 4f level can really lie above the anions' bands, and narrow the gap greatly."], "caution": "Some of these results are doubtful; see the notes after them.", "structure": {"cell": {"a": 5.819, "b": 7.847, "c": 5.418}, "sites": [["Pr", "4c", 0.072, 0.25, 0.4781], ["Rh", "4a", 0, 0, 0], ["O", "4c", 0.4709, 0.25, 0.6026], ["O", "8d", 0.1984, 0.5506, 0.6895]], "relaxed_in": "r²SCAN", "starting_structure": "a measured one from the Crystallography Open Database"}, "values": {"conductivity_W_per_m_K": 3.5, "conductivity_by_axis_W_per_m_K": {"a": 3.7, "b": 3.3, "c": 3.5}, "isotopically_pure_conductivity_W_per_m_K": 3.5, "conductivity_in_100_nm_grains_W_per_m_K": 2.9, "conductivity_by_axis_within_one_100_nm_grain_W_per_m_K": {"a": 3.1, "b": 2.8, "c": 2.8}, "frequency_below_which_heat_is_carried_in_100_nm_grains_cm-1": {"50%": 82, "90%": 236}, "percent_of_heat_by_the_lowest_three_branches_in_100_nm_grains": 53, "lattice_thermal_diffusivity_mm2_per_s": 1.1, "isochoric_heat_capacity_MJ_per_m3_K": 3.14, "heat_carriers": {"median_free_path_nm": 12, "median_speed_km_per_s": 2.8, "median_lifetime_ps": 3.7, "percent_of_heat_capacity_that_carries_half_the_heat": 1.1}, "frequency_below_which_heat_is_carried_cm-1": {"50%": 72, "90%": 215}, "percent_of_heat_by_frequency_cm-1": {"0 to 50": 29, "50 to 100": 35, "100 to 150": 8, "150 to 200": 15, "200 to 250": 5, "250 to 300": 1, "300 to 350": 1, "350 to 400": 1, "400 to 450": 2, "over 450": 4}, "percent_of_heat_by_branch": {"1": 19, "2": 17, "3": 24, "4": 3, "5": 2, "6": 2, "7 to 60": 32}, "modes_that_carry_the_most_heat": [{"branch": 3, "at": "q = (0, 0, 1/9)", "equivalent_wavevectors": 2, "frequency_cm-1": 38, "speed_km_per_s": 5.4, "lifetime_ps": 32, "percent_of_heat": 4.9}, {"branch": 3, "at": "q = (1/7, 0, 1/9)", "equivalent_wavevectors": 4, "frequency_cm-1": 68, "speed_km_per_s": 5.8, "lifetime_ps": 9.6, "percent_of_heat": 3.6}, {"branch": 3, "at": "q = (1/7, 0, 0)", "equivalent_wavevectors": 2, "frequency_cm-1": 47, "speed_km_per_s": 5.5, "lifetime_ps": 15, "percent_of_heat": 3.1}, {"branch": 3, "at": "q = (1/7, 1/5, 0)", "equivalent_wavevectors": 4, "frequency_cm-1": 72, "speed_km_per_s": 5.7, "lifetime_ps": 8.2, "percent_of_heat": 3.1}, {"branch": 3, "at": "q = (0, 1/5, 0)", "equivalent_wavevectors": 2, "frequency_cm-1": 55, "speed_km_per_s": 6.2, "lifetime_ps": 7.6, "percent_of_heat": 2.1}, {"branch": 3, "at": "q = (1/7, 1/5, 1/9)", "equivalent_wavevectors": 8, "frequency_cm-1": 82, "speed_km_per_s": 5.3, "lifetime_ps": 3.7, "percent_of_heat": 2.1}, {"branch": 3, "at": "q = (0, 1/5, 1/9)", "equivalent_wavevectors": 4, "frequency_cm-1": 63, "speed_km_per_s": 5.5, "lifetime_ps": 5.3, "percent_of_heat": 1.9}, {"branch": 1, "at": "q = (0, 1/5, 1/9)", "equivalent_wavevectors": 4, "frequency_cm-1": 34, "speed_km_per_s": 3.0, "lifetime_ps": 18, "percent_of_heat": 1.7}], "heat_capacity_weighted_anharmonic_linewidth_percent_of_frequency": 4.2, "cubic_forces_at_classical_thermal_displacements_percent_of_harmonic": 23, "four_phonon_percent_of_heat_carrying_phonons_scattering": 14, "tunnelling_percent_of_conductivity": 13}, "ground_state": {"method": "r²SCAN", "program": "our DFT code", "energy_above_hull_meV_per_atom": 0, "magnetic_order_without_4f_moments": "none"}, "notes_on_the_results": {"notes": ["The conductivity would be 16% higher without four-phonon scattering, and unchanged in the relaxation-time approximation.", "Our own correction for the longest sound waves, which phono3py's mesh samples poorly, gives 12% of the conductivity.", "The grains' walls are taken to scatter every phonon. The conductivity in grains includes 0.46 W/(m K) of tunnelling, which was calculated again with the walls' scattering added to the modes' widths. The values by axis within one grain include tunnelling.", "Tunnelling isn't calculated again for the mean values without four-phonon scattering and with one isotope of each element, but is held at 0.46 W/(m K).", "By the fitted force constants, the lowest optical mode at Γ is 88 cm⁻¹, with 70% of its kinetic energy on Pr, 19% on Rh and 11% on O (11% on O2); and the lowest mode of the waves that double the cell, at q = (0, 1/2, 0), is 55 cm⁻¹, moving the atoms mostly along c, with 54% of its kinetic energy on Pr, 31% on Rh and 15% on O (10% on O2). A mode can be low because its atoms are heavy, so these shares needn't show which atom is held most loosely.", "At 600 K its phonons are strongly damped. Heat then also shifts their frequencies, which is left out, and can change the value by a third or more.", "A separate calculation of its harmonic spectrum, by frozen waves, found no imaginary mode at its own wavevectors.", "The remaining notes are on the crystal's structure and ground state.", "In our tests on compounds of Rh, Ir, Pd, Pt or Au with oxygen or a halogen, so narrow a gap in r²SCAN was typically 45 to 65% narrower than HSE06's, which may itself be too wide."]}, "run_times": {"this_property": ["Drawing of randomly displaced supercells: 2 s on 4 vCPUs (AMD EPYC).", "Our DFT code, r²SCAN single point, 74 runs: from 12 s (60 atoms, 2×2×2 k-mesh) to 39 s (100 atoms, 12 k-points) on 16 vCPUs (AMD EPYC), summing to 28 min.", "Our DFT code, r²SCAN DFPT permittivity and Born charges with their ground state (20 atoms, 96 k-points, 384-point k-mesh for the field's response in a reduced basis): 4.4 min on 16 vCPUs (AMD EPYC).", "phono3py and FourPhonon, phonon Boltzmann transport with three-phonon scattering and randomly sampled four-phonon processes, after a fit of force constants to given forces (20 atoms, 315 three-phonon q-points): 4.7 min on 16 vCPUs (Intel Xeon).", "Together these used 9.8 vCPU-hours."]}}